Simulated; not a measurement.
{"formula": "Cd2SiO4", "space_group": "Fddd", "property": "the elastic constants, and the bulk, shear and Young's moduli", "method": {"name": "small strains, starting from the crystal as relaxed in PBE+D3", "program": "our DFT code", "run_in": "PBE+D3", "as_run": ["Our DFT code strained the relaxed crystal, in PBE+D3."], "by_quantity": ["bulk modulus: PBE+D3, Hill's mean"], "in_general": "The cell is strained slightly along each independent direction, its atoms are relaxed, and the elastic constants are read from the stresses, in the ground state's own method and magnetic order. The moduli are Hill's means for a dense polycrystal at 0 K. They say how a perfect crystal gives at first, and nothing of when it yields or breaks. Our DFT code, VASP or ABINIT gives the forces and stresses, and our own scripts fit the constants to them. Outside our DFT code they also relax the atoms, and they correct VASP's stress for its cutoff."}, "notes": ["Our DFT code strained the relaxed crystal, in PBE+D3."], "values": {"bulk_modulus_in_GPa": 118, "shear_modulus_in_GPa": 41, "Young's_modulus_in_GPa": 110}, "structure": {"origin_choice": 2, "cell": {"a": 6.046, "b": 9.871, "c": 11.911}, "sites": [["Cd", "16f", 0.125, 0.4409, 0.125], ["Si", "8a", 0.125, 0.125, 0.125], ["O", "32h", 0.0304, 0.2706, 0.4492]], "relaxed_in": "PBE+D3", "starting_structure": "a calculated one from the Materials Project"}, "notes_on_the_results": {"notes": ["Elastic constants in GPa (atoms relaxed under strains of about 1%, x along a and y in the plane of a and b): C₁₁ = 177, C₁₂ = 62.8, C₁₃ = 127, C₂₂ = 151, C₂₃ = 77.6, C₃₃ = 263, C₄₄ = 21.7, C₅₅ = 51.5, C₆₆ = 38.6.", "A polycrystal, by Hill's mean: bulk modulus 118 GPa, shear modulus 41.0 GPa, Young's modulus 110 GPa, Poisson's ratio 0.34."]}, "run_times": {"this_calculation": ["Our DFT code, PBE+D3 relaxation in a fixed cell for the elastic constants, 6 runs (14 atoms, 5×5×5 k-mesh): from 5 s (4 steps) to 11 s (5 steps) on 16 vCPUs, summing to 42 s.", "Our DFT code, PBE+D3 relaxation in a fixed cell for the elastic constants (14 atoms, 5×5×5 k-mesh, 3 steps): 9 s on 4 vCPUs (Intel Xeon).", "Together these used 12 vCPU-minutes."]}}